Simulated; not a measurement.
{"formula": "WFeB4", "space_group": "P-6m2", "property": "magnetic ground state among collinear orders", "method": {"name": "r²SCAN", "program": "dft", "known_error": "On metals of V to Ni other than oxides and halides in our tests, it told rightly whether a magnet has a net moment or is an antiferromagnet in 82 of 96, made strong magnets' net moments 14% too large on average, and gave moments to 13 of 22 that have no magnetic order. Its competing phases and elements may have used any of our builds. Put on one zero, their energies agreed within 0.13 meV per atom in nine of ten, but about one magnetic run in fifty ended in another state."}, "notes": ["The moments are spins alone, and a site's is that within a sphere whose radius is about 0.4 of its atom's shortest bond.", "A label such as B1 counts that element's sites, in the structure's order.", "The values with spin–orbit coupling rest on a further run, with no atom moved and the spins started along c. All the others leave it out.", "r²SCAN puts the magnetic metals Cr, Fe and Co too low in energy beside many of their compounds, so one that has been made can seem unstable, most of all where that element is among its competing phases.", "Plain r²SCAN's moments in the antiferromagnetic metals that we tested were about right where the measured ones are large, but 1 to 2 μB too high where those are about 2 μB or less. Plain r²SCAN also gives moments, small or large, to many metals that have no magnetic order."], "caution": "Some of these results are doubtful; see the notes after them.", "structure": {"cell": {"a": 2.887, "c": 7.256}, "sites": [["W", "1a", 0, 0, 0], ["Fe", "1d", "1/3", "2/3", 0.5], ["B", "2g", 0, 0, 0.31], ["B", "2h", "1/3", "2/3", 0.2202]], "relaxed_in": "r²SCAN", "starting_structure": "a guess, made by putting other elements into another crystal's structure, and relaxing or resizing it with learned potentials"}, "values": {"magnetic_order": "antiferromagnetic", "kind_of_order_is_decided_in_this_method": true, "net_moment_μB_per_formula_unit": 0.0, "site_moments_μB": {"Fe": [1.57, -1.57], "B1": [0.07, -0.07]}, "with_spin_orbit": {"sizes_of_spin_moments_μB": {"Fe": 1.55}}, "without_it_on_the_same_k_points": {"sizes_of_spin_moments_μB": {"Fe": 1.55}}, "list_of_orders": [{"order": "the ground state's order (spins opposed in none of the Fe–Fe pairs at 2.89 Å, none at 5.00 Å and all at 7.27 Å)", "energy_meV_per_magnetic_atom": -56}, {"order": "parallel spins", "energy_meV_per_magnetic_atom": 0}, {"order": "spins opposed in 2/3 of the Fe–Fe pairs at 2.89 Å, 2/3 at 5.00 Å and all at 7.27 Å", "energy_meV_per_magnetic_atom": 5.7}, {"order": "spins opposed in 2/3 of the Fe–Fe pairs at 2.89 Å, 2/3 at 5.00 Å and none at 7.27 Å", "energy_meV_per_magnetic_atom": 19.9}]}, "ground_state": {"method": "r²SCAN", "program": "dft", "energy_above_hull_meV_per_atom": 113}, "notes_on_the_results": {"notes": ["By their coarse meshes of k-points, the list's energies can be several meV off.", "Spins are parallel out to 5.77 Å, and opposed in all of the Fe–Fe pairs at 7.26 Å and in none at 7.64 Å. The spins form alternating (001) layers, 7.3 Å apart.", "This is the lowest state found from 11 collinear starts. The list's distances and energies, per Fe, are from rougher runs with fewer k-points, on the structure relaxed from parallel spins. With the two compared states relaxed and with the full k-points, this state lies 56 meV per Fe below parallel spins. The list leaves out further states, from +30 up."]}}